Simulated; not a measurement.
{"formula": "Sr3Ga3TaSi2O14", "space_group": "P321", "property": "dielectric response", "method": {"name": "r²SCAN perturbation theory, at 0 K", "program": "dft", "known_error": "In our tests against measurements, in r²SCAN, electronic permittivities under 5, in transition metals' compounds, were typically 10% off (4 crystals), and static ones under 20 were 4% off (85, mostly measured at room temperature)."}, "notes": ["The indices and the reflectance, at normal incidence, hold well below the gap and above the vibrations, and the polarisability is by Clausius and Mossotti's relation. A single permittivity is a mean over directions, and the single index and the reflectance follow from the mean electronic permittivity. The principal indices are listed lowest first, and the birefringence is their spread.", "Tensors have x along a and y in the plane of a and b, and a Born tensor is that of the atom at its site's listed position, with a row for each direction of the field. An element's sites are numbered in the structure's order.", "The listed frequencies are harmonic, at Γ and transverse, with each degenerate set given once. Stability away from Γ wasn't calculated.", "The static permittivity is for a cell that keeps its shape, so it leaves out any part from a piezoelectric strain.", "The values leave out spin–orbit coupling.", "The remaining notes are on the crystal's structure and ground state.", "In a wide-gap oxide of Ti, V, Nb, Ta, Mo or W, the gap in r²SCAN is typically 0 to 15% below the measured edge of absorption, by our tests."], "structure": {"cell": {"a": 8.306, "c": 5.079}, "sites": [["Sr", "3e", 0.4282, 0, 0], ["Ga", "3f", 0.7457, 0, 0.5], ["Ta", "1a", 0, 0, 0], ["Si", "2d", "1/3", "2/3", 0.5357], ["O", "2d", "1/3", "2/3", 0.2214], ["O", "6g", 0.0949, 0.2218, 0.2311], ["O", "6g", 0.167, 0.6927, 0.6692]], "relaxed_in": "r²SCAN", "starting_structure": "a measured one from the Crystallography Open Database"}, "values": {"static_permittivity": 13.5, "electronic_permittivity": 3.23, "ionic_permittivity": 10.3, "refractive_index": 1.8, "principal_refractive_indices": [1.776, 1.776, 1.835], "birefringence": 0.059, "reflectance_below_the_gap": 0.081, "electronic_polarisability_Å3_per_formula_unit": 30.9, "static_permittivity_tensor": [[11.5, 0, 0], [0, 11.5, 0], [0, 0, 17.7]], "electronic_permittivity_tensor": [[3.15, 0, 0], [0, 3.15, 0], [0, 0, 3.37]], "born_charges_e": [{"site": "Sr", "mean": 2.52, "tensor": [[2.82, 0, 0], [0, 2.4, 0.06], [0, 0.11, 2.34]]}, {"site": "Ga", "mean": 2.97, "tensor": [[3.2, 0, 0], [0, 2.48, -0.34], [0, 0.31, 3.24]]}, {"site": "Ta", "mean": 5.94, "tensor": [[5.28, 0, 0], [0, 5.28, 0], [0, 0, 7.24]]}, {"site": "Si", "mean": 3.11, "tensor": [[3.2, 0.05, 0], [-0.05, 3.2, 0], [0, 0, 2.94]]}, {"site": "O1", "mean": -1.82, "tensor": [[-1.66, 0.02, 0], [-0.02, -1.66, 0], [0, 0, -2.15]]}, {"site": "O2", "mean": -2.2, "tensor": [[-1.53, 0.01, -0.35], [0.03, -2.48, -0.84], [-0.33, -0.94, -2.61]]}, {"site": "O3", "mean": -1.96, "tensor": [[-2.69, 0.27, 0.1], [0.32, -1.54, 0.09], [0.1, 0.1, -1.65]]}], "infrared_active_frequencies_cm-1": [63, 96, 97, 112, 121, 131, 146, 153, 158, 183, 194, 227, 239, 254, 260, 283, 292, 302, 326, 435, 450, 475, 505, 515, 546, 587, 595, 627, 662, 698, 873, 888, 930, 993], "permittivity_that_each_adds": [2.15, 0.52, 0.39, 0.1, 0.58, 0.21, 0.16, 0.73, 0.28, 2.1, 0.03, 0.0, 0.23, 0.03, 0.46, 0.02, 0.32, 0.0, 0.11, 0.61, 0.02, 0.0, 0.04, 0.21, 0.01, 0.02, 0.34, 0.13, 0.2, 0.0, 0.16, 0.01, 0.06, 0.07], "other_optical_frequencies_cm-1": [125, 195, 205, 244, 346, 554, 601, 810, 892, 999], "highest_polar_longitudinal_frequency_cm-1": 1034}, "measured": ["Measured: static permittivity 17.9 (Ca3Ga2Ge4O14 type, single crystal, along c).", "Measured: static permittivity 11.8 (langasite type, single crystal, along a, 298 K)."], "ground_state": {"method": "r²SCAN", "program": "dft", "energy_above_hull_meV_per_atom": 0, "magnetic_order": "none"}, "notes_on_the_results": {"notes": ["Of the 10.3 that the ions add to the mean permittivity, 2.15 comes from the vibration at 63 cm⁻¹ (kinetic energy 70% O and 20% Sr) and 2.10 from that at 183 cm⁻¹ (56% O, 24% Ga and 14% Sr). The polar vibrations' mean frequency, weighted by what each adds and taken over inverse squares, is 111 cm⁻¹.", "The lowest optical vibration's kinetic energy is 70% O and 20% Sr, and the highest one's 57% O and 43% Si."]}, "run_times": {"this_property": ["r²SCAN DFPT Γ-point phonons, permittivity and Born charges with their ground state (23 atoms, 36 k-points, 36-point k-mesh for the density and further k-points of its own for the field's response): 43 s on 16 vCPUs (AMD EPYC)."]}}